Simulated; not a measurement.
{"formula": "BaPtAuAl5", "space_group": "Imm2", "property": "orbital make-up of the electronic states", "method": {"name": "r²SCAN, with Löwdin's projections of the states", "program": "our DFT code", "known_error": "In our tests on 61 crystals, our DFT code and VASP agreed within 0.05 eV on a centre and 1 point on a share nine times in ten, but another choice of orbitals often changes a share by 10 to 60% of itself, and typically moves a centre by 0.1 eV, or by 0.3 for an early metal's d and 0.7 for a metal's p."}, "notes": ["Our DFT code projects the states on free atoms' orbitals, made orthogonal by Löwdin's method, and our own script averages over energy, so counts and shares are approximate.", "A shell's centre is the mean energy of the middle 80% of its filled states, over all its element's atoms, and its marks are the means around their 10% and 90% points. Its count includes its share of the bonds, so a formally empty shell has one too.", "Energies are from the Fermi level, and states are counted down to −12 eV, or −17 for Ba 5p and Al 3p. A shell may have gaps between its marks, so its centre is a mean and needn't be a level. Weight in a distant band can pull a mark far out, and the centre too.", "Densities of states are of both spins, and are converged to about 5%, except beside narrow peaks and in dips. Those at the Fermi level are averaged over about 0.1 eV, so beside a steep edge they take in its tail.", "The rest of the states lies in shells that aren't named, such as most elements' outer s, or in no orbital, as between the atoms. Most metals' empty p shells aren't projected on, so their neighbours' counts and shares take in part of that weight.", "The empty d shell of Ba is projected on for the shares, and not for the counts.", "The d shell of Ba is wide enough to take in part of the neighbours' states, so its weight at the Fermi level can be too high.", "These states are calculated without spin–orbit coupling, which would split Au 5d, Ba 5p and Pt 5d."], "structure": {"cell": {"a": 4.229, "b": 7.369, "c": 10.335}, "sites": [["Ba", "2a", 0, 0, 0], ["Pt", "2b", 0, 0.5, 0.2303], ["Au", "2b", 0, 0.5, 0.7628], ["Al", "2b", 0, 0.5, 0], ["Al", "4d", 0, 0.1826, 0.6576], ["Al", "4d", 0, 0.1933, 0.3441]], "relaxed_in": "r²SCAN", "starting_structure": "a calculated one from the Open Quantum Materials Database"}, "values": {"filled_shells": {"Ba 5p": {"electrons_per_atom": 5.9, "centre_eV": -13.47, "lower_mark_eV": -13.6, "upper_mark_eV": -12.0}, "Pt 5d": {"electrons_per_atom": 9.1, "centre_eV": -4.47, "lower_mark_eV": -5.7, "upper_mark_eV": -2.5}, "Au 5d": {"electrons_per_atom": 9.5, "centre_eV": -6.22, "lower_mark_eV": -7.0, "upper_mark_eV": -4.5}, "Al 3p": {"electrons_per_atom": 2.3, "centre_eV": -3.58, "lower_mark_eV": -8.1, "upper_mark_eV": -0.8}}, "states_at_the_fermi_level_per_eV_per_atom": 0.26, "mean_states_per_eV_per_atom_in_ranges_from_the_fermi_level": {"−1.5 to 0 eV": 0.38, "−0.3 to 0 eV": 0.25, "0 to 0.3 eV": 0.27, "0 to 1.5 eV": 0.25}, "shares_at_the_fermi_level_percent": {"Al 3p": 57, "Ba 5d": 13, "Pt 5d": 8, "Au 5d": 3, "the rest": 19}, "states_at_the_fermi_level_per_eV_per_atom_of_its_element": {"Ba 5d": 0.27, "Pt 5d": 0.16, "Au 5d": 0.064, "Al 3p": 0.23}}, "ground_state": {"method": "r²SCAN", "program": "our DFT code", "energy_above_hull_meV_per_atom": 0, "magnetic_order": "none"}, "notes_on_the_results": {"notes": ["Within 1.5 eV of the Fermi level the density of states, per eV and atom and averaged over about 0.1 eV, is highest (0.61) at −1.35 eV. It stays above half of that from −2.78 to −0.53 eV, which reaches beyond those 1.5 eV. Within 1.5 eV of the Fermi level it is lowest (0.20) at +0.70 eV."]}, "run_times": {"this_property": ["Our DFT code, r²SCAN single point with density of states, 2 runs (8 atoms, 10×10×10 k-mesh, 18×18×18 k-mesh for the density of states): 59 to 65 s each on 16 vCPUs (AMD EPYC).", "Of these, the runs added for the analysis of the shells (methods run: r²SCAN) used 17 vCPU-minutes.", "Of these, the runs added for the analysis of the Fermi level (methods run: r²SCAN) used 16 vCPU-minutes.", "A calculation may also rest on runs that weren't added for it."]}}